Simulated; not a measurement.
{"formula": "Al2O3", "crystal": "Al2O3", "space_group": "R-3c", "property": "how much a point defect lowers the lattice thermal conductivity", "of": {"defect": "N on O's site", "site": "18e (0.3063, 0, 0.25)", "charge": -1, "unpaired_electrons": 0, "guest's_distance_from_that_site_in_r²SCAN_Å": 0.03, "masses_amu": {"N": 14.0, "O": 16.0}, "1e20_per_cm3_as_percent_of_the_atoms": 0.085}, "series": ["Defects on O's site in Al2O3, at a charge of −1, as scatterers of heat", "N on O's site in Al2O3, at each charge, as a scatterer of heat", "N on O's site in different crystals, at a charge of −1, as a scatterer of heat"], "method": {"programs": "VASP 6.6.1 for the forces, phono3py 4.13 for three-phonon scattering and the Boltzmann equation, FourPhonon 1.3 for four-phonon scattering, and our own scripts for the sum over the three lowest branches, isotope scattering (by Tamura's formula), relaxations, force constants and T-matrix", "steps": ["The defect's spin and starting structure were taken from a separate search of ours in VASP, among several structures. By that search's energies in r²SCAN, set against HSE06's band edges, this is its stable charge for Fermi levels from 3.15 to 8.11 eV above the valence-band top, in a gap of 8.11 eV.", "It was relaxed in r²SCAN in supercells of 80 and 160 sites, and from r²SCAN's structure in HSE06 and in PBEsol in 80, each at that method's own lattice constants, in a uniform background charge. Its distances and stretching constants are given for the large supercell in r²SCAN, and for the small one in the other two.", "In each of those, force constants were calculated for the guest and its first neighbours, and for any far-moved or spin-bearing atoms and their neighbours, by moves of ±0.02 Å, with symmetry used for equivalent atoms. In r²SCAN's small supercell that was done for the nearest 17 atoms, out to about the second neighbours, and every method takes the outer ones' part from there. HSE06 and PBEsol take the change from the small supercell to the large one from r²SCAN. Further out, to about 8 Å, the change in the force constants comes from the defect's strain and the pure crystal's third-order constants.", "Each phonon's rate of scattering is the T-matrix's, which holds to all orders for one defect in an endless crystal (after Mingo and others, 2010). It's averaged over the defect's orientations, multiplied by the concentration, and added to the phonon's other rates. A rate that is given for a frequency is a weighted mean over the phonons within about 12% of it, each scaled to it as the fourth power (or within about 20% and as the square, for the pure crystal's). So near a sharp resonance it can be far from the rate at that very frequency. Mass and bonds interfere, so their separate parts don't add up to the whole. A resonance here is a frequency at which one scattering channel's phase shift rises through an odd multiple of π/2, where that channel scatters as strongly as it can. It may be sharp or very broad, and is counted only if the shift goes on by at least 0.1π before it falls back. The shifts are found with the crystal's spectrum smoothed over about 0.2% of its highest frequency, so a resonance that needs a sharper feature of that spectrum, such as a flat band's edge, isn't counted. In 200 tests on coarser grids of frequencies and wavevectors, 96% gave the same result within 3%. In the others the lowest resonance moved by up to 60%, or was found on only one grid.", "The pure crystal was relaxed in each method, at 0 K and with no thermal expansion. HSE06's was relaxed in r²SCAN with the hybrid's change in the forces and stress added, as found in a supercell of 80 atoms.", "Its harmonic force constants come from moving each atom by ±0.02 Å, in r²SCAN in a supercell of 160 atoms. HSE06's and PBEsol's are those, plus the method's own difference from r²SCAN in 80 atoms. Each supercell has one k-point, away from Γ, and a cutoff of 420 eV. The dipoles' long-range part has VASP's Born charges in PBEsol, and the electronic permittivity in r²SCAN from our DFT code. It's multiplied by 1.01 in HSE06 and 0.92 in PBEsol, as fitted to their distant force constants.", "Its third- and fourth-order constants were fitted to the forces in small, randomly shaken supercells, in r²SCAN and in PBEsol. HSE06 has no fit of its own. It takes r²SCAN's, with the third order multiplied by 0.99, the ratio of the two methods' cubic forces in one shaken supercell.", "The conductivity is the lattice's alone, with three-phonon, four-phonon and natural isotope scattering, and is a mean over directions unless one is named. Relaxation times were summed over a mesh of 2,535 wavevectors, except in the three lowest branches, which our own script summed over 6,000 distinct ones that crowd towards Γ. There the three- and four-phonon rates are interpolated, with the three-phonon ones near Γ calculated on meshes two and four times as fine. For longer waves than were calculated, both are taken to fall as the square of the frequency. What the full solution of the Boltzmann equation adds to the relaxation times' result was taken from a mesh of 441 wavevectors, and the tunnelling between branches was added."], "known_error": "This method missed our pass mark against measurements at 300 K. For 11 impurities that give few free carriers, r²SCAN's added thermal resistivity is typically off by a factor of 1.6, either way, where the mark was 1.5. The worst three are off by 2.5 to 3, and the conductivity itself typically by 22%. Of 21 pairs of their samples that differ clearly, 15 are in the right order. A twelfth impurity gave no result. No oxide is in that check. It's much worse for dopants that give free carriers. For five in Si, 3C-SiC and GaN, the measured added resistivity is typically four times r²SCAN's, and can be far more, probably because the carriers' own scattering is left out. So these values aren't those of a crystal with that many free carriers. The change in the force constants is cut off beyond the nearest atoms, in every method alike. Against r²SCAN's own forces for a frozen sound wave, on ten dopants, that put the bonds' part of the scattering off by about 10% in the middle of the acoustic band, and by a typical factor of 1.5 (2.7 at worst) at the lowest frequencies tested, either way. Against published calculations of 12 defects, r²SCAN's added resistivity is within 40% for nine. For three shallow dopants it's about two to four times smaller than theirs, which we haven't explained."}, "results": {"r²SCAN": {"mean_conductivity_at_300_K_without_free_carriers_W_per_m_K": {"pure": 38.8, "1e17 per cm³": 38.8, "1e18 per cm³": 38.8, "1e19 per cm³": 38.7, "1e20 per cm³": 37.4, "1e21 per cm³": 31.3}, "defects_per_cm3_that_lower_it_by": {"a tenth": 3.5e+20, "half": "over 1e21"}, "with_1e20_defects_per_cm3": {"fall_at_300_K_percent": 3.6, "added_thermal_resistivity_at_300_K_m_K_per_kW": 0.97, "conductivity_at_300_K_with_part_of_the_scattering_W_per_m_K": {"the change of mass alone": 38.8, "the change of the bonds alone": 37.4}, "other_conductivities_W_per_m_K": {"across c, at 300 K": {"pure": 38.9, "with_defects": 37.5}, "along c, at 300 K": {"pure": 38.7, "with_defects": 37.3}, "at 200 K": {"pure": 76.0, "with_defects": 71.9}, "at 400 K": {"pure": 26.5, "with_defects": 25.8}, "at 600 K": {"pure": 16.7, "with_defects": 16.5}, "with boundaries that limit free paths to 20 nm, at 300 K": {"pure": 13.3, "with_defects": 12.7}, "with boundaries that limit free paths to 100 nm, at 300 K": {"pure": 22.5, "with_defects": 21.4}, "with boundaries that limit free paths to 1000 nm, at 300 K": {"pure": 32.2, "with_defects": 30.8}}, "below_which_half_of_the_heat_is_carried_by_relaxation_times_at_300_K": {"frequency_THz": {"pure": 5.1}, "free_path_nm": {"pure": 53}}, "mean_scattering_rates_of_phonons_at_300_K_per_ns": {"2 THz": {"by_the_defects": 0.023, "by_their_mass_alone": 0.00037, "by_their_bonds_alone": 0.023, "in_the_pure_crystal": 33}, "3 THz": {"by_the_defects": 0.13, "by_their_mass_alone": 0.0018, "by_their_bonds_alone": 0.13, "in_the_pure_crystal": 75}, "4 THz": {"by_the_defects": 0.5, "by_their_mass_alone": 0.0058, "by_their_bonds_alone": 0.53, "in_the_pure_crystal": 130}, "6 THz": {"by_the_defects": 5.4, "by_their_mass_alone": 0.03, "by_their_bonds_alone": 5.8, "in_the_pure_crystal": 260}, "8 THz": {"by_the_defects": 25, "by_their_mass_alone": 0.075, "by_their_bonds_alone": 26, "in_the_pure_crystal": 360}, "12 THz": {"by_the_defects": 72, "by_their_mass_alone": 2.1, "by_their_bonds_alone": 72, "in_the_pure_crystal": 350}}}, "lowest_resonance": "none up to 15 THz, below which over 90% of the pure crystal's heat is carried", "the_guest's_neighbours": [{"to": "2 Al", "distance_Å": 1.82, "stretching_constant_eV_per_Å2": 13.8}, {"to": "2 Al", "distance_Å": 1.89, "stretching_constant_eV_per_Å2": 8.1}], "O's_neighbours_in_the_pure_crystal": [{"to": "2 Al", "distance_Å": 1.85, "stretching_constant_eV_per_Å2": 6.7}, {"to": "2 Al", "distance_Å": 1.97, "stretching_constant_eV_per_Å2": 1.5}], "principal_stiffnesses_against_moving_that_atom_alone_eV_per_Å2": {"N": [16.7, 31.2, 39.2], "O in the pure crystal": [12.8, 19.9, 25.5]}}, "HSE06": {"mean_conductivity_at_300_K_without_free_carriers_W_per_m_K": {"pure": 36.7, "1e17 per cm³": 36.7, "1e18 per cm³": 36.7, "1e19 per cm³": 36.5, "1e20 per cm³": 35.4, "1e21 per cm³": 29.7}, "defects_per_cm3_that_lower_it_by": {"a tenth": 3.6e+20, "half": "over 1e21"}, "with_1e20_defects_per_cm3": {"fall_at_300_K_percent": 3.5, "added_thermal_resistivity_at_300_K_m_K_per_kW": 0.98, "conductivity_at_300_K_with_part_of_the_scattering_W_per_m_K": {"the change of mass alone": 36.6, "the change of the bonds alone": 35.4}, "other_conductivities_W_per_m_K": {"across c, at 300 K": {"pure": 36.7, "with_defects": 35.4}, "along c, at 300 K": {"pure": 36.6, "with_defects": 35.4}, "at 200 K": {"pure": 71.3, "with_defects": 67.5}, "at 400 K": {"pure": 25.2, "with_defects": 24.5}, "at 600 K": {"pure": 15.9, "with_defects": 15.7}, "with boundaries that limit free paths to 20 nm, at 300 K": {"pure": 12.9, "with_defects": 12.3}, "with boundaries that limit free paths to 100 nm, at 300 K": {"pure": 21.5, "with_defects": 20.5}, "with boundaries that limit free paths to 1000 nm, at 300 K": {"pure": 30.5, "with_defects": 29.2}}, "below_which_half_of_the_heat_is_carried_by_relaxation_times_at_300_K": {"frequency_THz": {"pure": 5.1}, "free_path_nm": {"pure": 51}}, "mean_scattering_rates_of_phonons_at_300_K_per_ns": {"2 THz": {"by_the_defects": 0.025, "by_their_mass_alone": 0.00038, "by_their_bonds_alone": 0.025, "in_the_pure_crystal": 35}, "3 THz": {"by_the_defects": 0.14, "by_their_mass_alone": 0.0019, "by_their_bonds_alone": 0.14, "in_the_pure_crystal": 80}, "4 THz": {"by_the_defects": 0.55, "by_their_mass_alone": 0.006, "by_their_bonds_alone": 0.58, "in_the_pure_crystal": 140}, "6 THz": {"by_the_defects": 6.3, "by_their_mass_alone": 0.031, "by_their_bonds_alone": 6.7, "in_the_pure_crystal": 280}, "8 THz": {"by_the_defects": 28, "by_their_mass_alone": 0.072, "by_their_bonds_alone": 29, "in_the_pure_crystal": 380}, "12 THz": {"by_the_defects": 73, "by_their_mass_alone": 2.2, "by_their_bonds_alone": 74, "in_the_pure_crystal": 380}}}, "lowest_resonance": "none up to 15 THz, below which over 90% of the pure crystal's heat is carried", "the_guest's_neighbours": [{"to": "2 Al", "distance_Å": 1.81, "stretching_constant_eV_per_Å2": 13.7}, {"to": "2 Al", "distance_Å": 1.89, "stretching_constant_eV_per_Å2": 8.1}], "O's_neighbours_in_the_pure_crystal": [{"to": "2 Al", "distance_Å": 1.85, "stretching_constant_eV_per_Å2": 6.4}, {"to": "2 Al", "distance_Å": 1.97, "stretching_constant_eV_per_Å2": 1.4}], "principal_stiffnesses_against_moving_that_atom_alone_eV_per_Å2": {"N": [16.7, 31.2, 39.0], "O in the pure crystal": [12.7, 19.8, 25.4]}}, "PBEsol": {"mean_conductivity_at_300_K_without_free_carriers_W_per_m_K": {"pure": 35.9, "1e17 per cm³": 35.9, "1e18 per cm³": 35.9, "1e19 per cm³": 35.8, "1e20 per cm³": 34.7, "1e21 per cm³": 29.1}, "defects_per_cm3_that_lower_it_by": {"a tenth": 3.7e+20, "half": "over 1e21"}, "with_1e20_defects_per_cm3": {"fall_at_300_K_percent": 3.5, "added_thermal_resistivity_at_300_K_m_K_per_kW": 1.0, "conductivity_at_300_K_with_part_of_the_scattering_W_per_m_K": {"the change of mass alone": 35.9, "the change of the bonds alone": 34.6}, "other_conductivities_W_per_m_K": {"across c, at 300 K": {"pure": 36.1, "with_defects": 34.9}, "along c, at 300 K": {"pure": 35.5, "with_defects": 34.3}, "at 200 K": {"pure": 69.5, "with_defects": 65.9}, "at 400 K": {"pure": 24.7, "with_defects": 24.1}, "at 600 K": {"pure": 15.6, "with_defects": 15.3}, "with boundaries that limit free paths to 20 nm, at 300 K": {"pure": 12.7, "with_defects": 12.2}, "with boundaries that limit free paths to 100 nm, at 300 K": {"pure": 21.2, "with_defects": 20.2}, "with boundaries that limit free paths to 1000 nm, at 300 K": {"pure": 29.9, "with_defects": 28.7}}, "below_which_half_of_the_heat_is_carried_by_relaxation_times_at_300_K": {"frequency_THz": {"pure": 5.0}, "free_path_nm": {"pure": 49}}, "mean_scattering_rates_of_phonons_at_300_K_per_ns": {"2 THz": {"by_the_defects": 0.025, "by_their_mass_alone": 0.00042, "by_their_bonds_alone": 0.025, "in_the_pure_crystal": 36}, "3 THz": {"by_the_defects": 0.14, "by_their_mass_alone": 0.0021, "by_their_bonds_alone": 0.14, "in_the_pure_crystal": 81}, "4 THz": {"by_the_defects": 0.57, "by_their_mass_alone": 0.0067, "by_their_bonds_alone": 0.6, "in_the_pure_crystal": 140}, "6 THz": {"by_the_defects": 6.8, "by_their_mass_alone": 0.037, "by_their_bonds_alone": 7.3, "in_the_pure_crystal": 280}, "8 THz": {"by_the_defects": 28, "by_their_mass_alone": 0.083, "by_their_bonds_alone": 29, "in_the_pure_crystal": 360}, "12 THz": {"by_the_defects": 72, "by_their_mass_alone": 2.4, "by_their_bonds_alone": 72, "in_the_pure_crystal": 380}}}, "lowest_resonance": "none up to 15 THz, below which over 90% of the pure crystal's heat is carried", "the_guest's_neighbours": [{"to": "2 Al", "distance_Å": 1.82, "stretching_constant_eV_per_Å2": 13.3}, {"to": "2 Al", "distance_Å": 1.89, "stretching_constant_eV_per_Å2": 7.8}], "O's_neighbours_in_the_pure_crystal": [{"to": "2 Al", "distance_Å": 1.86, "stretching_constant_eV_per_Å2": 6.4}, {"to": "2 Al", "distance_Å": 1.97, "stretching_constant_eV_per_Å2": 1.6}], "principal_stiffnesses_against_moving_that_atom_alone_eV_per_Å2": {"N": [15.3, 29.2, 36.7], "O in the pure crystal": [11.6, 18.5, 23.9]}}}, "agreement": "At 300 K, 1e20 of these defects per cm³ lower the mean conductivity by 3.6% in r²SCAN, 3.5% in HSE06 and 3.5% in PBEsol. So the methods agree closely on the added resistivity, whose largest value is 1.03 times the smallest. Beside that of the O that it replaces, the guest's mean stiffness is 50% higher in r²SCAN, 50% higher in HSE06 and 50% higher in PBEsol. In every method the change of the bonds alone scatters more than that of mass. None of them has a resonance in the range that was searched.", "structure": {"host": {"cell_in_Å": {"r²SCAN": {"a": 4.754, "c": 12.98}, "HSE06": {"a": 4.751, "c": 12.973}, "PBEsol": {"a": 4.773, "c": 13.008}}, "sites_in_r²SCAN": [["Al", "12c", 0.0, 0.0, 0.1482], ["O", "18e", 0.3063, 0.0, 0.25]], "starting_structure": "a measured one from the Crystallography Open Database"}, "the_guest's_place_in_r²SCAN_as_fractions_of_the_cell": [0.301, 0.0, 0.25], "nearby_atoms_in_r²SCAN_in_Å_from_the_guest_with_x_along_a_and_y_in_the_plane_of_a_and_b": [["N", 0.0, 0.0, 0.0], ["Al", 0.93, 1.34, -0.8], ["Al", 0.93, -1.34, 0.8], ["Al", -1.38, 0.01, -1.29], ["Al", -1.38, -0.01, 1.29], ["O", -2.21, 1.29, 0.01], ["O", -2.21, -1.29, -0.01], ["O", -0.52, 1.4, -2.21], ["O", -0.52, -1.4, 2.21], ["O", -0.72, -1.51, -2.19], ["O", -0.72, 1.51, 2.19], ["O", 1.7, 0.12, -2.2], ["O", 1.7, -0.12, 2.2], ["O", 0.22, 2.89, 0.0], ["O", 0.22, -2.89, 0.0], ["O", 2.62, -1.27, 0.0], ["O", 2.62, 1.27, 0.0]]}, "notes": {"on all the methods": ["These values are for this defect alone, spread at random, with no clusters or precipitates. The higher concentrations may be far more than the crystal can dissolve.", "A charged defect comes with free carriers or with other defects that balance its charge, and their own scattering is left out, as is any heat that carriers conduct. For a shallow dopant, the free carriers can scatter more than the dopant does.", "The charge's pull on the ions is included only within the supercell. In 16 tests in r²SCAN, carrying it on to 11 Å by Coulomb's law typically raised the added resistivity by about 10% (from −4 to +21%), so it's probably a little low here, unless other charges screen that pull. The rates at the lowest frequencies typically rose by half, and at most nearly threefold, while some others fell. In 56 more tests it moved the lowest resonance by over 10% in about a tenth, and at most by a factor of two.", "Spin–orbit coupling is left out.", "In r²SCAN, the added resistivity at 1e20 per cm³ changes by 0.28% without the finest mesh of wavevectors, by relaxation times, and by 5.5% if the second neighbours' own force constants come from the strain alone.", "One of the pure crystal's shear moduli can be found from its long waves in two ways, which elasticity requires to agree. As speeds of sound, they differ by 7% in r²SCAN, probably from errors in the supercell's most distant force constants. ", "The pure crystal's own force constants and scattering rates were calculated once beforehand, in 304 core-hours, which the runs below leave out.", "VASP prints its BRMIX warning once in a charged cell's first, rough run, since that starts from neutral atoms' density. That one is harmless."]}, "run_times": ["r²SCAN relaxation in VASP, 2 runs (80 to 160 atoms): 145 to 674 s each on 16 vCPUs (AMD EPYC, Intel Xeon).", "r²SCAN force constants in VASP, 3 runs (80 to 160 atoms): 1,204 to 2,114 s each on 16 vCPUs (AMD EPYC, Intel Xeon).", "the change in the force constants, and the supercell's stability, 4 runs: 2 s each on 4 vCPUs (AMD EPYC, Intel Xeon).", "the T-matrix, and the Boltzmann equation in phono3py, 3 runs: 145 to 175 s each on 16 vCPUs (AMD EPYC, Intel Xeon).", "the scattering's phase shifts, for any resonances, 3 runs: 80 to 105 s each on 16 vCPUs (Intel Xeon).", "HSE06 relaxation in VASP (80 atoms): 392 s on 16 vCPUs (AMD EPYC).", "HSE06 force constants in VASP (80 atoms): 2,424 s on 16 vCPUs (AMD EPYC).", "PBEsol relaxation in VASP (80 atoms): 47 s on 16 vCPUs (Intel Xeon).", "PBEsol force constants in VASP (80 atoms): 390 s on 16 vCPUs (AMD EPYC)."]}